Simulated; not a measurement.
{"formula": "Cs4Rb2ZnCoO5", "space_group": "Cm", "property": "band gap", "method": {"name": "HSE06, without phonons or spin–orbit coupling", "program": "dft", "known_error": "In our tests on 44 magnetic insulators of 3d metals, HSE06 missed the measured gap, mostly an edge of absorption, by 0.7 eV on average, and was usually too wide."}, "notes": ["Whether the gap is direct is judged in the zone of the magnetic cell, which is twice as large as the crystal's primitive cell and folds its bands.", "Excitations within a partly filled d shell can absorb light far below this gap.", "The remaining notes are on the crystal's structure and ground state.", "r²SCAN+U can choose the wrong magnetic order, or give one to a crystal that really has none."], "caution": "The crystal's structure or ground state is in some doubt; see the notes after the results.", "structure": {"cell": {"a": 7.215, "b": 12.256, "c": 7.108, "beta": 93.32}, "sites": [["Cs", "2a", 0, 0, 0], ["Cs", "2a", 0.3246, 0, 0.6215], ["Cs", "4b", 0.1676, 0.262, 0.3183], ["Rb", "4b", 0.1647, 0.2788, 0.8156], ["Zn", "2a", 0.8559, 0, 0.5098], ["Co", "2a", 0.4638, 0, 0.1144], ["O", "2a", 0.6566, 0, 0.3194], ["O", "4b", 0.3785, 0.1326, 0.0313], ["O", "4b", 0.455, 0.3673, 0.6039]], "relaxed_in": "r²SCAN+U (U = 2.3 eV on Co)", "starting_structure": "a calculated one from the Open Quantum Materials Database"}, "values": {"band_gap_eV": 2.66, "gap_type": "direct", "least_direct_gap_eV": 2.66, "sizes_of_the_largest_moments_within_atomic_spheres_μB": {"Co": 2.41, "O": 0.16}}, "ground_state": {"method": "r²SCAN+U", "program": "dft", "energy_above_hull_meV_per_atom": 0, "band_gap_eV": 1.99, "magnetic_order": "antiferromagnetic", "kind_of_order_is_decided_in_this_method": false}, "notes_on_the_results": {"notes": ["The remaining notes are on the crystal's structure and ground state.", "The crystal's relaxation moved far from the starting structure.", "The magnetic order is undecided, since the lowest states are too close to rank with confidence. The spins lie 7.1 Å or more apart and hardly couple, so they would be paramagnetic at all but the lowest temperatures.", "The gap depends on the order: in r²SCAN+U and on the same k-points, another state, with a net moment of 3.0 μB per formula unit, has a gap that is 0.08 eV narrower."]}, "run_times": {"this_property": ["HSE06 single point with band energies (26 atoms, 12 k-points, bands at 6 k-points, spin-polarised): 50 s on 32 vCPUs (AMD EPYC)."]}}